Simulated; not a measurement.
{"formula": "K2ZnSnSe4", "space_group": "I-42m", "property": "relaxed structure and formation energy", "method": {"name": "r²SCAN+rVV10", "program": "dft", "known_error": "On compounds with a large volume per atom in our tests, it missed measured formation enthalpies by 0.06 eV per atom and volumes by 1.7% on average. Its competing phases and elements may have used any of our builds. Put on one zero, their energies agreed within 0.13 meV per atom in nine of ten, but about one magnetic run in fifty ended in another state."}, "notes": ["A learned potential took the relaxation's first steps, and DFT finished it. No distortion of lower symmetry was looked for, except any that an order of spins or orbitals brings, so the crystal may be unstable against one.", "The values with spin–orbit coupling rest on a further run, with no atom moved. All the others leave it out.", "The hull is built from a list of measured and predicted phases of these elements, in the same method. Most of those were relaxed by a learned potential and then loosely by DFT, which in a few left the potential's cell as it was.", "The formation energy is relative to bcc K, hcp Zn, grey Sn and trigonal Se.", "Our list of phases has no other structure of this formula, so none was compared.", "The gap in r²SCAN+rVV10 is typically 20 to 30% too narrow, by our tests."], "values": {"formation_energy_eV_per_atom": -1.009, "energy_above_hull_meV_per_atom": 0, "cohesive_energy_eV_per_atom": 3.23, "band_gap_eV": 2.15, "gap_is_direct": false, "least_direct_gap_eV": 2.34, "density_g_per_cm3": 4.5, "volume_Å3_per_atom": 26.69, "magnetic_order": "none", "formation_energy_with_spin_orbit_eV_per_atom": -1.007, "band_gap_with_spin_orbit_eV": 2.07, "least_direct_gap_with_spin_orbit_eV": 2.22, "dimensions_of_bonding": 3, "is_polar": false, "nearest_neighbours_Å": {"Zn–Se": 2.51, "Sn–Se": 2.55, "K–K": 3.33}, "neighbours": {"K": "2 K at 3.33 Å and 8 Se (4 at 3.40 and 4 at 3.43 Å) [KSe₈ square antiprism]", "Zn": "4 Se at 2.51 Å [ZnSe₄ tetrahedron, angles 98 to 115°]", "Sn": "4 Se at 2.55 Å [SnSe₄ tetrahedron, angles 97 to 116°]", "Se": "1 Zn at 2.51 Å, 1 Sn at 2.55 Å (Zn–Se–Sn 82°) and 4 K (2 at 3.40 and 2 at 3.43 Å)"}, "shortest_distances_of_other_pairs_Å": {"Zn–Sn": 3.33}, "lowest_mixture_of_other_formulas": [{"formula": "K2SnSe3", "space_group": "Cmce", "share_of_atoms": 0.75, "formation_energy_eV_per_atom": -1.053, "structure_is_by_analogy": true}, {"formula": "ZnSe", "space_group": "F-43m", "share_of_atoms": 0.25, "formation_energy_eV_per_atom": -0.828, "structure_is_from": "the Materials Project"}], "energy_above_that_mixture_meV_per_atom": -13}, "structure": {"cell": {"a": 8.002, "c": 6.669}, "sites": [["K", "4c", 0, 0.5, 0], ["Zn", "2a", 0, 0, 0], ["Sn", "2b", 0, 0, 0.5], ["Se", "8i", 0.168, 0.168, 0.246]], "relaxed_in": "r²SCAN+rVV10", "before_relaxation": {"source": "a calculated one, made by putting other elements into a structure from the Materials Project or the Crystallography Open Database and relaxing it with the learned potential PET-OMat", "space_group": "I-42m", "cell": {"a": 8.248, "c": 6.794}, "sites": [["K", "4c", 0, 0.5, 0], ["Zn", "2a", 0, 0, 0], ["Sn", "2b", 0, 0, 0.5], ["Se", "8i", 0.1646, 0.1646, 0.246]]}}, "notes_on_the_results": {"notes": ["Through its 4 Se, Zn shares edges with 2 Sn. Through its 4 Se, Sn shares edges with 2 Zn. That count leaves out K.", "The relaxed crystal is itself among the listed phases, one from Alexandria.", "No moments survive from a start with parallel spins.", "The band gap is indirect, from a point near k = (0.2, 0.2, 0) to a point near k = (0, 0, 0.56). The least direct gap lies at Γ. Here k is in the reciprocal axes of the conventional cell."]}, "run_times": {"relaxation_and_ground_state": ["r²SCAN+rVV10 single point, 3 runs (8 atoms): from 4 s (3×3×3 k-mesh) to 12 s (192 k-points) on 4 vCPUs (AMD EPYC), summing to 23 s.", "r²SCAN+rVV10 relaxation (8 atoms, 45 k-points, 5 steps): 16 s on 4 vCPUs (Intel Xeon Platinum 8375C).", "r²SCAN+rVV10 single point with band energies, 2 runs (8 atoms, 45 k-points): 8 s (bands at 25 k-points) and 9 s (bands at 36 k-points) on 4 vCPUs (Intel Xeon 6975P-C).", "r²SCAN+rVV10+SOC single point with band energies (8 atoms, 3×3×3 k-mesh, bands at 8 k-points): 13 s on 4 vCPUs (AMD EPYC).", "Together these used 4.6 vCPU-minutes."]}}